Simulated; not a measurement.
{"formula": "Pd5IrSe12", "space_group": "C2/m", "property": "plasma frequency and Fermi velocity", "method": {"name": "r²SCAN+rVV10", "program": "The DFT code and BoltzTraP2 26.3.1", "known_error": "In our tests on 28 metals, its plasma frequencies missed the measured ones by 13% in the median and were mostly too high, most of all in the magnets Fe and FeSn, at 1.7 and 2.6 times the measured."}, "notes": ["BoltzTraP2 interpolated the bands from 459 irreducible k-points. The sums over the Fermi surface are at 300 K, without spin–orbit coupling. The plasma frequency is Drude's, unscreened. All electrons are taken to have one mean free path λ, which isn't calculated. Correlations that make electrons heavier are left out."], "structure": {"cell": {"a": 6.427, "b": 11.137, "c": 10.711, "beta": 101.55}, "sites": [["Pd", "2a", 0, 0, 0], ["Pd", "4g", 0, 0.3334, 0], ["Pd", "4h", 0, 0.1667, 0.5], ["Ir", "2d", 0, 0.5, 0.5], ["Se", "4i", 0.1289, 0, 0.3771], ["Se", "4i", 0.2924, 0, 0.875], ["Se", "8j", 0.1239, 0.335, 0.377], ["Se", "8j", 0.2086, 0.1663, 0.125]], "relaxed_in": "r²SCAN+rVV10", "starting_structure": "a calculated one from the Alexandria database"}, "values": {"plasma_frequency_eV": 1.98, "rms_fermi_velocity_1e5_m_per_s": 3.89, "resistivity_times_mean_free_path_1e-16_ohm_m2": 52.3, "lowest_plasma_frequency_eV": 1.54, "highest_plasma_frequency_eV": 2.19, "resistivity_times_mean_free_path_along_best_axis_1e-16_ohm_m2": 43.4, "resistivity_times_mean_free_path_along_worst_axis_1e-16_ohm_m2": 81.8}, "ground_state": {"method": "r²SCAN+rVV10", "program": "dft", "energy_above_hull_meV_per_atom": 23, "magnetic_order": "none"}, "notes_on_the_results": {"notes": ["The plasma frequency is 2.19 eV along a, 2.14 along b and 1.54 normal to the ab plane, with a root mean square of 1.98. On their own k-mesh, these sums have 0.21 states per eV and atom at the Fermi level.", "The resistivity times λ is 43.4 × 10⁻¹⁶ Ω m² along a, 45.2 along b and 81.8 normal to the ab plane, with a harmonic mean of 52.3."]}, "run_times": {"this_property": ["r²SCAN+rVV10 single point with band energies, 5 runs (18 atoms, 120 k-points): from 33 s (bands at 72 k-points) to 88 s (bands at 320 k-points) on 16 vCPUs (Intel Xeon), summing to 5.5 min.", "BoltzTraP2, band interpolation and Boltzmann transport, 3 runs (18 atoms): from 2 s (6 bands, 72 irreducible k-points) to 3 s (6 bands, 459 irreducible k-points) on 4 vCPUs (Intel Xeon), summing to 7 s.", "Together these used 88 vCPU-minutes."]}}